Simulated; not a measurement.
{"formula": "BiCuPtS3", "space_group": "P2_12_12_1", "property": "elastic stiffness", "method": {"name": "r²SCAN, from the stresses under strains of about 1% with the atoms relaxed, at 0 K", "program": "dft", "known_error": "In our tests of r²SCAN on semiconductors and insulators without moments, the bulk modulus was typically 6% from the measured one (167 crystals), and the shear modulus 4%, mostly too high (57)."}, "notes": ["The constants are the independent ones, in Voigt's notation, with x along a and y in the plane of a and b.", "The first three moduli are a polycrystal's, as Hill's means of Reuss's and Voigt's bounds, and they give the sound speeds and the Debye temperature. The hydrostatic bulk modulus is a single crystal's, in the limit of zero pressure. The minimum conductivity is Cahill's estimate of what vibrations alone would carry in the same solid fully disordered, at high temperature, and isn't the crystal's.", "An elastically stable crystal can still have unstable vibrations.", "The values leave out spin–orbit coupling.", "The remaining notes are on the crystal's structure and ground state.", "The ground state's band edges weren't searched for again with spin–orbit coupling, so its gap with that may be too wide. The ground state's two gaps alone don't show whether spin–orbit coupling has inverted the bands.", "r²SCAN puts Cu's and Ag's filled d levels too high, so such a compound's gap is typically 0.6 to 1.1 eV too narrow, and can close.", "With spin–orbit coupling a gap in r²SCAN is usually too narrow, unless the bands are inverted, so it needn't be nearer the real one than the gap without."], "values": {"bulk_modulus_GPa": 71.7, "shear_modulus_GPa": 26.7, "young_modulus_GPa": 71.3, "poisson_ratio": 0.33, "elastically_stable": true, "elastic_constants_GPa": {"C11": 80.9, "C12": 51.8, "C13": 65.1, "C22": 109, "C23": 60.2, "C33": 115, "C44": 19.9, "C55": 39.7, "C66": 41.8}, "density_g_per_cm3": 7.72, "hydrostatic_bulk_modulus_GPa": 70.1, "bulk_modulus_bounds_GPa": [70.1, 73.3], "shear_modulus_bounds_GPa": [24.7, 28.8], "universal_anisotropy_index": 0.89, "bulk_over_shear_modulus": 2.68, "young_moduli_along_x_y_z_GPa": [40.0, 70.7, 57.9], "linear_compressibilities_along_x_y_z_per_TPa": [8.13, 4.27, 1.86], "longitudinal_sound_speed_km_per_s": 3.73, "transverse_sound_speed_km_per_s": 1.86, "mean_sound_speed_km_per_s": 2.09, "debye_temperature_K": 228, "minimum_lattice_thermal_conductivity_W_per_m_K": 0.56}, "structure": {"cell": {"a": 4.951, "b": 7.755, "c": 12.642}, "sites": [["Bi", "4a", 0.0901, 0.1191, 0.1307], ["Cu", "4a", 0.0226, 0.119, 0.4389], ["Pt", "4a", 0.0049, 0.6324, 0.7496], ["S", "4a", 0.2342, 0.6357, 0.9127], ["S", "4a", 0.2392, 0.1266, 0.9109], ["S", "4a", 0.2379, 0.3809, 0.704]], "relaxed_in": "r²SCAN", "starting_structure": "a calculated one from the Materials Project"}, "ground_state": {"method": "r²SCAN", "program": "dft", "energy_above_hull_meV_per_atom": 0, "magnetic_order": "none"}, "run_times": {"this_property": ["r²SCAN relaxation in a fixed cell for the elastic constants, 7 runs (24 atoms, 112 k-points): from 75 s (4 steps) to 2.0 min (5 steps) on 16 vCPUs (AMD EPYC), summing to 12 min.", "r²SCAN single point for the elastic constants (24 atoms, 112 k-points): 27 s on 16 vCPUs (AMD EPYC).", "Together these used 3.3 vCPU-hours."]}}